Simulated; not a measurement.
{"formula": "GeS2", "space_group": "I-42d", "property": "Pockels effect", "method": {"name": "r²SCAN perturbation theory for χ⁽²⁾, the Raman tensors, the Born charges and the vibrations at Γ, in a clamped cell at 0 K and at low optical frequency", "program": "The DFT code, with our own scripts for combining those by Veithen, Gonze and Ghosez's formula", "known_error": "In our tests on ten bulk crystals with gaps over 1.5 eV in r²SCAN, a main entry was typically 16% from the measured one and 0.6 to 1.3 times it, but three or four times off against films of AlN and GaN, and other entries were rougher."}, "notes": ["r is in Voigt's notation, with x, y and z along a, b and c. Symmetry gives the entries that aren't listed, and all change sign in the inverted crystal.", "Each largest value is over all polarisations of the light and directions of the field. The field's sense, which isn't given, is the one that makes r positive, and its parts' signs follow that.", "A field E changes the refractive index n by −n³rE/2.", "The remaining notes are on the crystal's structure and ground state.", "The measured crystal that matches it was made under high pressure, and may be only metastable at normal pressure.", "A real form can lie above another if it is made at high pressure or temperature. DFT can also misrank two forms, as r²SCAN puts rutile above anatase, and hcp Co above bcc.", "The gap in r²SCAN is typically 20 to 30% too narrow, by our tests."], "caution": "The crystal's structure or ground state is in some doubt; see the notes after the results.", "structure": {"cell": {"a": 5.676, "c": 9.021}, "sites": [["Ge", "4a", 0, 0, 0], ["S", "8d", 0.2282, 0.25, 0.125]], "relaxed_in": "r²SCAN", "starting_structure": "a measured one from the Crystallography Open Database"}, "values": {"largest_r_pm_per_V": 4.68, "largest_n3r_pm_per_V": 57.4, "largest_n3r_over_the_permittivity_along_the_field_pm_per_V": 7.34, "of_the_largest_r": {"light_polarised": "at θ = 53° from z and φ = 45° from x", "field": "at θ = 58° from z and φ = 45° from x", "electrons_part_pm_per_V": 3.54, "ions_part_pm_per_V": 1.14, "clamped_permittivity_along_the_field": 7.96, "vibrations_that_give_most": [{"frequency_cm-1": 102, "part_pm_per_V": 0.78, "kinetic_energy": "91% on S"}, {"frequency_cm-1": 156, "part_pm_per_V": 0.57, "kinetic_energy": "72% on S and 28% on Ge"}, {"frequency_cm-1": 162, "part_pm_per_V": 0.47, "kinetic_energy": "70% on Ge and 30% on S"}]}, "of_the_largest_n3r_over_the_permittivity": {"light_polarised": "at θ = 49° from z and φ = 45° from x", "field": "at θ = 69° from z and φ = 45° from x", "refractive_index": 2.309, "r_pm_per_V": 4.61, "electrons_part_pm_per_V": 3.45, "ions_part_pm_per_V": 1.17, "clamped_permittivity_along_the_field": 7.74, "vibrations_that_give_most": [{"frequency_cm-1": 102, "part_pm_per_V": 0.89, "kinetic_energy": "91% on S"}, {"frequency_cm-1": 162, "part_pm_per_V": 0.54, "kinetic_energy": "70% on Ge and 30% on S"}]}, "r_pm_per_V": {"r41": -4.13, "r63": -3.89}, "electrons_parts_pm_per_V": {"r41": -3.03, "r63": -3.15}, "ions_parts_pm_per_V": {"r41": -1.1, "r63": -0.74}, "refractive_indices_for_light_polarised": {"across c": 2.29, "along c": 2.336}}, "measured": ["Measured on GeS2 (amorphous): refractive index 2.2 (at 589 nm).", "Measured on GeS2 (amorphous): refractive index 2.1635 (at 532 nm)."], "ground_state": {"method": "r²SCAN", "program": "dft", "energy_above_hull_meV_per_atom": 7, "magnetic_order": "none"}, "notes_on_the_results": {"notes": ["The electrons' response keeps r²SCAN's own gap, which is about 3.1 eV on its k-mesh, though a mesh can miss the band edges. The cell is clamped, as above its acoustic resonances, so the part that a piezoelectric strain adds is left out.", "The product n³r is largest for about the same light and field as r.", "The remaining notes are on the crystal's structure and ground state.", "Its volume ends 6% larger than in the measured structure from which it began, which is beyond the usual error.", "The crystal lies 7 meV per atom above another structure of this formula, a measured one (COD 2106673) in space group P2_1/c, whose strongest bonds, judged by their lengths, form layers."]}, "run_times": {"this_property": ["r²SCAN DFPT Raman tensors and χ⁽²⁾ with their ground state (6 atoms, 3×3×3 k-mesh, 6×6×6 k-mesh for the field's response in a reduced basis): 5.7 min on 16 vCPUs (Intel Xeon).", "r²SCAN DFPT Γ-point phonons, permittivity and Born charges with their ground state (6 atoms, 75 k-points, 144-point k-mesh for the field's response in a reduced basis): 3.2 min on 4 vCPUs (AMD EPYC).", "Together these used 1.7 vCPU-hours."]}}